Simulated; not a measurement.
{"formula": "Bi2Se3", "space_group": "R-3m", "property": "a dopant's or impurity's charge states, levels and formation energy", "of": {"defect": "interstitial Co"}, "series": ["Guests between the atoms in Bi2Se3 (R-3m)", "Co between the atoms in different crystals"], "results": {"r²SCAN+rVV10": {"method": {"name": "r²SCAN+rVV10 supercell at one k-point, searched from several starting structures in PBEsol, with more supplied afterwards, corrected for its size, and set against HSE06's band edges, with the energies of the states that are stable or nearly so from a larger supercell of 95 atoms at four k-points", "program": "VASP 6.6.1 for the supercells and the alignment of the band edges, and our DFT code for the host's permittivities, gap in HSE06 and competing phases, with our own scripts for the search, the relaxations and the size correction", "known_error": "As it's run here, against 10 measured levels of interstitials (all in Si or Ge), this method was 0.08 eV off on average, or 7% of the gap (18% at worst), where guessing mid-gap is 27% off. Any that it didn't find in the gap (2) count as at its edge. That passed our mark. For impurities of all sorts it missed our pass mark in Ge, since it lacked over a fifth of the levels and it often mistook the change from one guest to another: 29 levels were 24% of the gap off on average, and mostly too high. The tests of the method as it's run here weren't blind: the calculation, and our rules for which values count, were refined after results on those cases had been seen, though nothing was fitted to them. Formation energies were checked only for 8 interstitial 3d metals in Si, and were 0.43 eV (16%) from measured ones on average, and mostly too low.", "formation_energies": "They are VASP's, all lowered by 0.04 eV, which is our DFT code's difference from it on single points at a charge of +2, each with its own elements. That is because VASP's PAW files here are lighter."}, "values": {"host_band_gap_in_HSE06_eV": 0.81, "stable_charges": [2, 1, 0], "further_charges_may_be_stable": true, "transition_levels": [{"charges": "+2/+1", "above_valence_band_eV": 0.58, "below_conduction_band_eV": 0.23}, {"charges": "+1/0", "above_valence_band_eV": null, "below_conduction_band_eV": null}], "formation_energy_with_fermi_level_at_valence_band_top_eV": {"+3": -0.27, "+2": -0.44, "+1": 0.15, "0": null}, "formation_energy_with_fermi_level_in_mid_gap_eV": 0.37, "growth_for_these_energies": {"favours_the_defect": "most", "chemical_potentials_from_elements_at_0_K_eV": {"Co": 0.0}, "in_equilibrium_with": ["elemental Co"]}, "unpaired_electrons": {"+2": 3, "+1": 2}, "capture_of_a_carrier": {"check_of_the_relaxation_energy": {"method": "r²SCAN+rVV10 in VASP, on its own structures, corrected for each cell's size", "in_the_first_supercell_at_one_k_point_eV": 0.4}, "charge_before": 1, "captures": "hole", "zero_phonon_line_eV": 0.58, "relaxation_energy_eV": 0.4, "mean_phonon_energy_meV": null, "huang_rhys_factor": null, "classical_barrier_to_nonradiative_capture_eV": null, "emission_peak_if_radiative_eV": null, "emission_width_at_300_K_eV": null}}, "bader_charges": {"method": "Bader's partition of r²SCAN+rVV10's density in our DFT code, on VASP's structures and spins, in units of e. They are usually much smaller than formal charges.", "by_the_cell's_charge": {"+2": {"guest": 0.77, "nearest_neighbours": [{"element": "Se", "count": 4, "mean_charge": -0.71, "in_the_perfect_crystal": -0.66}]}, "+1": {"guest": 0.61, "nearest_neighbours": [{"element": "Bi", "count": 2, "mean_charge": 1.11, "in_the_perfect_crystal": 1.11}, {"element": "Se", "count": 6, "mean_charge": -0.7, "in_the_perfect_crystal": -0.66}]}}}, "second_code": {"method": "Our DFT code repeated the stable states in r²SCAN+rVV10 as single points on VASP's structures and spins, with its own PAW files and its own energies of the elements. It then searched each for a lower electronic state, with the spin free and the atoms held. The structures, the band edges, any change in a larger supercell and any hydrogen-like estimate are taken from the first calculation, so those aren't checked.", "levels_above_valence_band": {"(+2/+1)": {"VASP_eV": 0.58, "dft_eV": 0.59, "difference_as_percent_of_the_gap": 0.7}}, "formation_energy_from_the_elements_in_mid_gap": {"VASP_eV": 0.41, "dft_eV": 0.37, "difference_as_percent": -10.4}, "search_by_charge": {"+2": "It found no state more than 0.05 eV lower.", "+1": "It found no state more than 0.05 eV lower."}}}, "HSE06": {"method": {"name": "HSE06 supercell at one k-point, with the atoms relaxed from where r²SCAN+rVV10 left them after a search in PBEsol, and from the structures that were supplied afterwards, and corrected for its size, with r²SCAN+rVV10's changes of energy in a larger supercell of 95 atoms at four k-points", "program": "Our DFT code, after the semilocal runs in VASP 6.6.1, with our own scripts for the search, the relaxations and the size correction", "known_error": "As it's run here, against 9 measured levels of interstitials (all in Si or Ge), this method was 0.13 eV off on average, or 12% of the gap (28% at worst), where guessing mid-gap is 26% off. Any that it didn't find in the gap (2) count as at its edge. That missed our pass mark, since it lacked over a fifth of the levels. It gave no value for 1 more. For impurities of all sorts it missed our pass mark in Ge, since it lacked over a fifth of the levels and it often mistook the change from one guest to another: 30 levels were 24% of the gap off on average, and mostly too high. The tests of the method as it's run here weren't blind: the calculation, and our rules for which values count, were refined after results on those cases had been seen, though nothing was fitted to them."}, "values": {"host_band_gap_eV": 0.84, "stable_charges": null, "transition_levels": [{"charges": "+2/+1", "above_valence_band_eV": null, "below_conduction_band_eV": null}, {"charges": "+1/0", "above_valence_band_eV": null, "below_conduction_band_eV": null}]}, "second_code": {"method": "For a random sample, VASP repeated this study in HSE06 with its own PAW files, from the same structures of r²SCAN's and those that were supplied, which it relaxed. It shares the host's gap, the step from the supercell's k-point to the valence-band top, the permittivity and r²SCAN's changes in a larger supercell. It tried only the spins that those structures had, and made no search for a lower state.", "result": "Neither code has a settled deep level."}}, "DD-RSH-CAM": {"method": {"name": "DD-RSH-CAM supercell at one k-point, with the atoms relaxed from where r²SCAN+rVV10 left them after a search in PBEsol, and from the structures that were supplied afterwards, and corrected for its size, with r²SCAN+rVV10's changes of energy in a larger supercell of 95 atoms at four k-points", "program": "Our DFT code, after the semilocal runs in VASP 6.6.1, with our own scripts for the search, the relaxations and the size correction", "known_error": "As it's run here, against 9 measured levels of interstitials (all in Si or Ge), this method was 0.23 eV off on average, or 20% of the gap (54% at worst), and mostly too high, where guessing mid-gap is 26% off. Any that it didn't find in the gap (2) count as at its edge. That missed our pass mark, since it lacked over a fifth of the levels. It gave no value for 1 more. For impurities of all sorts it missed our pass mark in Ge, since it lacked over a fifth of the levels and it often mistook the change from one guest to another: 30 levels were 23% of the gap off on average, and mostly too high. The tests of the method as it's run here weren't blind: the calculation, and our rules for which values count, were refined after results on those cases had been seen, though nothing was fitted to them."}, "values": {"host_band_gap_eV": 0.75, "stable_charges": null, "transition_levels": [{"charges": "+2/+1", "above_valence_band_eV": null, "below_conduction_band_eV": null}, {"charges": "+1/0", "above_valence_band_eV": null, "below_conduction_band_eV": null}]}, "second_code": {"method": "For a random sample, VASP repeated this study in DD-RSH-CAM with its own PAW files, from the same structures of r²SCAN's and those that were supplied, which it relaxed. It shares the host's gap, the step from the supercell's k-point to the valence-band top, the permittivity and r²SCAN's changes in a larger supercell. It tried only the spins that those structures had, and made no search for a lower state.", "result": "Neither code has a settled deep level."}}}, "formation_energy_from_the_elements_in_mid_gap": {"about": "The guest comes from its element at 0 K, and any atom that it replaces returns to its own, so no compound limits their chemical potentials. The Fermi level is in the middle of HSE06's gap, and each method has its own lowest charge there. The elements have r²SCAN's structures and magnetic orders in each method, but for weak moments and moves worth under 0.05 eV, and any change that r²SCAN found in a larger supercell is added in each, unless the notes on HSE06 say otherwise. Unless it's noted otherwise, the r²SCAN and rev-vdW-DF2 values are VASP's, shifted by our DFT code's difference from it on single points in r²SCAN. The HSE06 value comes from the same code and supercells as its levels, with no dispersion forces. The rev-vdW-DF2 value comes from single points in VASP on r²SCAN's structures and spins, at each charge within 0.5 eV of the lowest in r²SCAN. HSE06's and rev-vdW-DF2's formation energies haven't been checked against measurements.", "r²SCAN+rVV10": {"program": "VASP, shifted towards our DFT code", "charge": 2, "energy_eV": 0.37}, "HSE06": {"no_value": "It isn't settled in this method."}, "rev-vdW-DF2": {"program": "VASP, shifted towards our DFT code", "charge": 2, "energy_eV": 0.9}, "agreement": {"on_the_sign": "they agree", "spread_eV": 0.53, "spread_as_percent_of_the_mean_size": 83}}, "explaining_quantities": {"about": "These are for the first supercell, and the charges that came out stable, except those whose energy is only an estimate. Each functional relaxes from the last one's structure, and stops once it's predicted to gain under 8 meV more (16 in r²SCAN, after its first step), so distances may be a few hundredths of an Å off its own minimum, or still the last one's. One k-point can split bonds that should be equal, by as much as 6% for a soft centre in a narrow gap, and so a splitting of that size doesn't show a real distortion. A guest's move off its site may be false too. Orbitals are Kohn–Sham ones at the supercell's one k-point, which misses the band edges, and count from that functional's own valence-band top with no correction for the cell's charge, so they aren't transition levels. The nearest atoms needn't all be bonded.", "host_band_edges_on_r²SCAN+rVV10's_structure_with_the_mean_potentials_aligned": {"r²SCAN+rVV10": {"valence_band_top_eV": 0.0, "conduction_band_bottom_eV": 0.59}, "HSE06": {"valence_band_top_eV": -0.17, "conduction_band_bottom_eV": 0.64}}, "host_static_permittivity_in_r²SCAN_principal_values": [14.5, 81.7, 81.7], "r²SCAN+rVV10": {"moments_and_shares": "within VASP's atomic spheres", "by_charge": {"+2": {"nearest_atoms_Å": {"Se": [2.32, 2.39, 2.4, 2.41]}, "largest_move_of_a_host_atom_Å": 0.25, "the_cell's_moment_μB": 3, "moment_on_the_guest_μB": 2.3, "highest_filled_orbital": {"eV": -0.25, "percent_on_the_guest": 38}, "lowest_empty_orbital": {"eV": 0.9, "percent_on_the_guest": 49}}, "+1": {"nearest_atoms_Å": {"Se": [2.66, 2.66, 2.67, 2.68, 2.68, 2.69], "Bi": [3.11, 3.12]}, "largest_move_of_a_host_atom_Å": 0.16, "the_cell's_moment_μB": 2, "moment_on_the_guest_μB": 1.85, "highest_filled_orbital": {"eV": 0.21, "percent_on_the_guest": 86}, "lowest_empty_orbital": {"eV": 1.12, "percent_on_the_guest": 4}}}}, "HSE06": {"moments_and_shares": "Hirshfeld's and Voronoi's, in our DFT code", "by_charge": {"+2": {"is_settled": false, "nearest_atoms_Å": {"Se": [2.36, 2.44, 2.45, 2.46]}, "largest_move_of_a_host_atom_Å": 0.34, "the_cell's_moment_μB": 3, "moment_on_the_guest_μB": 2.54, "highest_filled_orbital": {"eV": -0.29, "percent_on_the_guest": 1}, "lowest_empty_orbital": {"eV": 1.39, "percent_on_the_guest": 4}}}}, "DD-RSH-CAM": {"moments_and_shares": "Hirshfeld's and Voronoi's, in our DFT code", "by_charge": {"+2": {"is_settled": false, "nearest_atoms_Å": {"Se": [2.4, 2.48, 2.49, 2.5]}, "largest_move_of_a_host_atom_Å": 0.42, "the_cell's_moment_μB": 3, "moment_on_the_guest_μB": 2.77, "highest_filled_orbital": {"eV": -0.33, "percent_on_the_guest": 0}, "lowest_empty_orbital": {"eV": 1.31, "percent_on_the_guest": 1}}}}}, "structure": {"host": {"relaxed_in": "r²SCAN+rVV10", "relaxed_by": "our DFT code", "cell": {"a": 4.145, "c": 29.28}, "sites": [["Bi", "6c", 0, 0, 0.3994], ["Se", "3a", 0, 0, 0], ["Se", "6c", 0, 0, 0.2143]], "starting_structure": "a measured one from the Crystallography Open Database"}, "defect_in_r²SCAN+rVV10": {"supercell_vectors_Å": [[-10.362, 3.589, 0.0], [-4.145, -4.786, -9.76], [-6.217, -5.982, 9.76]], "the_16_nearest_atoms_from_the_guest_by_charge_Å": {"+2": [["Se", -0.02, 0.03, -2.32], ["Se", -1.99, -1.13, 0.72], ["Se", 1.98, -1.15, 0.71], ["Se", -0.02, 2.3, 0.72], ["Bi", 0.0, -2.43, 2.36], ["Bi", -2.1, 1.25, 2.37], ["Bi", 2.12, 1.22, 2.38], ["Se", 0.0, 0.01, 4.23], ["Bi", -0.01, -2.5, -3.68], ["Bi", 2.18, 1.26, -3.68], ["Bi", -2.23, 1.25, -3.67], ["Se", 2.06, -3.57, -2.04], ["Se", 4.14, 0.04, -2.06], ["Se", -2.07, -3.59, -2.06], ["Se", -4.15, 0.05, -2.07], ["Se", 2.08, 3.61, -2.06]], "+1": [["Se", -1.97, -1.13, -1.39], ["Se", -1.97, 1.13, 1.39], ["Se", 1.98, -1.13, -1.38], ["Se", 1.98, 1.13, 1.4], ["Se", -0.01, 2.3, -1.38], ["Se", 0.02, -2.3, 1.39], ["Bi", 0.0, -0.01, -3.11], ["Bi", 0.01, 0.01, 3.12], ["Se", -4.15, -2.4, 1.39], ["Se", 0.02, -4.8, -1.37], ["Se", -0.01, 4.8, 1.39], ["Se", 4.16, 2.4, -1.38], ["Se", -4.16, 2.43, -1.39], ["Se", 4.17, -2.43, 1.4], ["Bi", -2.02, -3.6, -2.92], ["Bi", -2.09, -3.56, 2.92]]}}}, "notes": {"on all the methods": ["Charges from +4 to −1 were calculated, in a supercell of 50 atoms whose images lie 11.0 Å apart. There, at one mean-value k-point, away from Γ, VASP relaxed 121 defect structures with PBEsol, and then, with r²SCAN+rVV10, the best at each charge that the defect held. A relaxation stops, often at its first step in the second functional, once it is predicted to gain under 4 meV more in the first or 8 meV in the second (16 after its first step), and that gain is counted. One that runs out of steps may have up to 50 meV left. The size correction (after Kumagai and Oba) uses a static permittivity of 15 to 82 by axis. Of the structures in PBEsol, 72 began from random places, at charges of +3, +2 and +1. An earlier best structure at each such charge was also relaxed further in PBEsol, towards a tolerance of 0.2 meV. Where PBEsol left other forms near the best there, the lowest few were relaxed in r²SCAN+rVV10 too. Last, six in PBEsol began from the best structure of a nearby charge. That stage, with its finds carried to nearby charges, lowered the first supercell's own state by 0.17 eV at +2. After all that, one more structure was supplied, since other runs of ours suggested a lower state or a further stable charge. At +3 there was one that we had reached by relaxations, at this charge or others, in a further search of spins on some of the structures that this study had found in PBEsol. That one was relaxed in r²SCAN+rVV10 in the first supercell and, if it was sound there, in the larger one, which decides. That lowered r²SCAN+rVV10's own state by 0.24 eV at +3. Each form that we had reached so was also tried in PBEsol at any nearby charge where it seemed promising, and only the best were supplied.", "But for what was supplied, only its likeliest places and some random ones were calculated, so a lower one may have been missed.", "A guest that takes a host atom's site, and leaves that atom between the others, can count as this defect too, but the search often misses such forms. The values aren't compared with those of the two as separate defects, which may cost less.", "Only the nearest neighbours are listed, so longer bonds may be left out.", "Every value leaves out spin–orbit coupling, which in r²SCAN+rVV10 narrows the host's gap by 0.55 eV (91%).", "The host was relaxed with its symmetry kept. On a coarser k-mesh that both codes took, VASP's gap with the supercell's PAW files differs from our DFT code's in HSE06 by +0.001 eV (+0.1%), and in DD-RSH-CAM by +0.022 eV (+3.0%).", "DD-RSH-CAM's share of exact exchange comes from the electronic permittivity in r²SCAN, and wasn't made self-consistent. Fitted to the screening in the random-phase approximation on r²SCAN's bands, its inverse range is 1.19 Å⁻¹.", "Spin–orbit coupling closes the host's gap in r²SCAN, or nearly does, and may invert its bands, so that gap's change may understate how far the edges move.", "The search can still miss a lower structure. In 91 settled defects of a random sample, twelve further random starting structures at each charge that they held lowered the least energy at some Fermi level by over 0.1 eV in 11, in r²SCAN's first supercell. The median of those falls was 0.4 eV (17% of the gap), and the largest 1.9 eV. Counting unstable charges too, 27 of 424 states fell by over 0.1 eV. This record's search had one more round than was tested there, and how often that still misses a structure wasn't measured.", "At a charge of +2, the search's last stage replaced its earlier state, for a gain of under 0.5 eV. That earlier state could still be the lower in a larger supercell or a hybrid.", "To scale any error here, 0.1 eV is 12% of this crystal's gap in HSE06. The tests and other runs of ours that the methods' notes cite mostly used earlier builds of the programs."], "on r²SCAN+rVV10": ["Aligned by the mean electrostatic potential, HSE06's valence-band top lies 0.17 eV below r²SCAN+rVV10's, and its conduction-band bottom 0.05 eV above r²SCAN+rVV10's, whose gap is 0.59 eV with the supercell's settings. Unless it is said below, a deep level stays put while those edges move, so its depth changes by that edge's shift.", "With r²SCAN+rVV10, VASP also relaxed the states that are stable or nearly so in a larger supercell, of 95 atoms whose images lie 14.3 Å apart, and corrected them likewise. That changed their energies by +0.13 eV at +3, +0.08 eV at +2 and +0.03 eV at +1. In that cell they and the perfect crystal were last relaxed with four k-points in place of one, which by itself changed their energies by up to 0.04 eV. The results include those changes, while the structures and the relaxation that follows a capture are the first cell's. Any other charge takes the change of the nearest one that was repeated. Counting from the valence-band top, the first cell alone gave (+2/+1) at 0.62 eV; (+1/0) not settled.", "The level (+1/0) isn't given: a further electron may well be held like the one before it, but this method can't show how deeply. It isn't known whether the defect can turn negative.", "At a charge of +2, with three unpaired electrons and 85% of the atoms' spin on one Co, it has 4 Se at 2.32 to 2.41 Å. At a charge of +1, with two unpaired electrons and 92% of the atoms' spin on one Co, it has 6 Se at 2.67 Å and 2 Bi at 3.11 Å.", "At a charge of +1 the defect can capture a hole from the valence-band top, which frees 0.58 eV. The atoms then rearrange, by 20.3 amu^½ Å in mass-weighted distance, and give 0.40 eV to phonons, so the emission peaks at 0.18 eV. Of that relaxation, 0.13 eV is the correction for the cell's size, mostly for the ions' polarisation beyond it. The motion and its forces are only those within the cell. An atom moves by 1.5 Å or more, even to the nearest copy of the final structure. Any error in HSE06's gap passes into these energies. So this capture's relaxation probably includes a step from one well to another, which one pair of parabolas doesn't describe, and no phonon energy, Huang–Rhys factor, barrier or width is given. This isn't the light of a transition within Co's own d or f shells, which wasn't calculated. By these energies so much of what the capture frees goes to phonons that it would hardly give light, so its peak is only for information. In our tests of an earlier version of this method in GaN, emission peaks were 0.15 to 0.9 eV too low, or 4 to 26% of its gap.", "Where Co has a partly filled d or f shell, its levels are less sure, since r²SCAN misplaces such a shell.", "These further numbers aren't settled. By r²SCAN+rVV10's own states, at +4, +3, +2, +1, 0 and −1, (+1/0) lies 0.61 eV inside the conduction band.", "These numbers aren't settled, and are only for information. With the Fermi level at the valence-band top, the formation energy came out at 0.95 eV or less at a charge of 0. A bound isn't a run's energy, but that of the next charge with a weakly bound carrier added.", "With the Fermi level at the valence-band top, the formation energy is 2.88 eV at a charge of −1. By these runs that charge is never stable, and in a larger cell the defect may not keep it.", "With the Fermi level less than 0.22 eV above the valence-band top its energy is below zero, so it would form until it had pushed the Fermi level back.", "The chemical potentials rest on energies at 0 K in r²SCAN+rVV10, by our DFT code, of the elements, the host and any competing phases, each relaxed within its symmetry and searched for lower magnetic states in small cells. Those phases were picked from lists of known and predicted crystals by earlier calculations and learned potentials' estimates, so one may have been missed. Unmeasured cells that seem to be only the host with a little of the guest weren't counted."], "on HSE06": ["Our DFT code then relaxed the perfect cell and seven of the defect's structures in HSE06, on the same lattice but without dispersion forces. The perfect cell's atoms moved by up to 0.03 Å, which gained 0.04 eV, and the defect's structures were given the same moves beforehand. The valence-band top and the gap of 0.84 eV are HSE06's by our DFT code for the crystal's own cell, whose atoms were relaxed likewise, but on a k-mesh and with its symmetry kept. That widened the gap by 0.03 eV.", "At each structure's end our DFT code searched for a lower electronic state, with the net spin free. The atoms were held in that search, so it can miss a state that is lower only once they have moved. At a charge of +3 it found a state 0.35 eV lower, with a net moment of 2.0 μB, which isn't counted, since a carrier is in a band or a wide orbital there, which gains too much by exchange with itself in so small a cell. At a charge of −1 the state that counts is that search's, with opposed moments and no net spin, and lies 0.76 eV below the state with no net spin from which the search began, which is part of its gain on relaxing.", "Last, this hybrid relaxed the defect straight from each supplied structure. At +3 that came to no usable end.", "With r²SCAN+rVV10, VASP also relaxed the states that are stable or nearly so in a larger supercell, of 95 atoms whose images lie 14.3 Å apart, and corrected them likewise. That changed their energies by +0.13 eV at +3, +0.08 eV at +2 and +0.03 eV at +1. In that cell they and the perfect crystal were last relaxed with four k-points in place of one, which by itself changed their energies by up to 0.04 eV. HSE06 wasn't run in that cell, and its energies at those charges are given the same changes. Any other charge takes the change of the nearest one that was repeated. But the hybrid's state takes +0.08 eV at +3 instead, which is r²SCAN+rVV10's change for another of its structures or spins.", "As the Fermi level rises through the gap, the defect's charge seems to go from +2 to +1, then 0. (+2/+1) isn't settled: at a charge of +1, a further electron may well be held like the one before it, but this method can't show by how much. (+1/0) isn't settled: at a charge of +1, a further electron may well be held like the one before it, but this method can't show by how much. It isn't known whether the defect can turn negative.", "Counting from the valence-band top, the study from r²SCAN+rVV10's energies, in HSE06's gap of 0.81 eV on r²SCAN's structure, has (+2/+1) at 0.58 eV; (+1/0) not settled.", "At a charge of +2, with three unpaired electrons and 85% of the atoms' spin on one Co, it has 4 Se at 2.36 to 2.46 Å.", "The defect's own relaxation in HSE06 gained 0.02 eV at +3, 0.04 eV at +2, 0.01 eV at +1, 0.04 eV at 0 and 0.89 eV at −1.", "Where Co has a partly filled d or f shell, its levels are less sure, since its starting structures and spins come mostly from semilocal functionals, and a hybrid too can misplace such a shell.", "These further numbers aren't settled. By HSE06's own states, at +3, +2, +1, 0 and −1, (+2/+1) lies 0.06 eV inside the conduction band, and (+1/0) lies 1.00 eV inside the conduction band."], "on DD-RSH-CAM": ["Our DFT code then relaxed the perfect cell and seven of the defect's structures in DD-RSH-CAM, on the same lattice but without dispersion forces. The perfect cell's atoms moved by up to 0.01 Å, which gained 0.01 eV, and the defect's structures were given the same moves beforehand. The valence-band top and the gap of 0.75 eV are DD-RSH-CAM's by our DFT code for the crystal's own cell, whose atoms were relaxed likewise, but on a k-mesh and with its symmetry kept. That widened the gap by 0.02 eV. DD-RSH-CAM's share of exact exchange falls from 100% at short range to 6% at long range, which is the inverse of the crystal's electronic permittivity, and is half way between at 0.4 Å.", "At each structure's end our DFT code searched for a lower electronic state, with the net spin free. The atoms were held in that search, so it can miss a state that is lower only once they have moved. At a charge of +3 it found a state 2.18 eV lower, with a net moment of 4.0 μB, which isn't counted, since a carrier is in a band or a wide orbital there, which gains too much by exchange with itself in so small a cell. At a charge of +1 it found a state 0.42 eV lower, with a net moment of 2.0 μB, which isn't counted, since a carrier is in a band or a wide orbital there, which gains too much by exchange with itself in so small a cell.", "Last, this hybrid relaxed the defect straight from each supplied structure. At +3 that came to no usable end.", "With r²SCAN+rVV10, VASP also relaxed the states that are stable or nearly so in a larger supercell, of 95 atoms whose images lie 14.3 Å apart, and corrected them likewise. That changed their energies by +0.13 eV at +3, +0.08 eV at +2 and +0.03 eV at +1. In that cell they and the perfect crystal were last relaxed with four k-points in place of one, which by itself changed their energies by up to 0.04 eV. DD-RSH-CAM wasn't run in that cell, and its energies at those charges are given the same changes. Any other charge takes the change of the nearest one that was repeated. But the hybrid's state takes +0.08 eV at +3 instead, which is r²SCAN+rVV10's change for another of its structures or spins.", "As the Fermi level rises through the gap, the defect's charge seems to go from +2 to +1, then 0. (+2/+1) isn't settled: at a charge of +1, a further electron may well be held like the one before it, but this method can't show by how much. (+1/0) isn't settled: at a charge of +1, a further electron may well be held like the one before it, but this method can't show by how much. It isn't known whether the defect can turn negative.", "Counting from the valence-band top, the study from r²SCAN+rVV10's energies, in HSE06's gap of 0.8 eV, has (+2/+1) at 0.58 eV; (+1/0) not settled. That puts (+2/+1) 0.22 eV below HSE06's conduction-band bottom.", "At a charge of +2, with three unpaired electrons and 93% of the atoms' spin on one Co, it has 4 Se at 2.40 to 2.50 Å.", "In DD-RSH-CAM some of the charge is in a band at a charge of 0 and −1, so those are left out.", "The defect's own relaxation in DD-RSH-CAM gained 0.03 eV at +3, 0.15 eV at +2 and 0.04 eV at +1.", "Where Co has a partly filled d or f shell, its levels are less sure, since its starting structures and spins come mostly from semilocal functionals, and a hybrid too can misplace such a shell.", "These further numbers aren't settled. A state at a charge of 0 isn't counted, since some of the charge is in a band. If it is counted, then by DD-RSH-CAM's own states, at +3, +2, +1, 0 and −1, (+1/0) lies 0.06 eV inside the conduction band, and (+2/+1) lies 0.88 eV inside the conduction band. The energy of so spread an electron depends on the cell. At its one k-point, the perfect crystal's lowest empty level lies 0.55 eV above the conduction-band bottom, and the electron gains up to 0.11 eV by exchange with itself."]}, "run_times": ["HSE06 single point, with a search for lower states, in our DFT code (50 atoms): 582 s on 8 vCPUs (Intel Xeon).", "HSE06 relaxation, with a search for lower states, in our DFT code, 7 runs (50 to 51 atoms): 364 to 4,693 s each on 8 vCPUs (AMD EPYC, Intel Xeon).", "HSE06 band edges of the host in our DFT code, 2 runs (5 atoms): 9 to 12 s each on 16 vCPUs (AMD EPYC).", "HSE06 relaxation of the host's own cell in our DFT code (5 atoms): 45 s on 8 vCPUs (Intel Xeon).", "DD-RSH-CAM single point, with a search for lower states, in our DFT code (50 atoms): 418 s on 8 vCPUs (AMD EPYC).", "DD-RSH-CAM relaxation, with a search for lower states, in our DFT code, 7 runs (50 to 51 atoms): 324 to 12,072 s each on 8 vCPUs (AMD EPYC, Intel Xeon).", "DD-RSH-CAM band edges of the host in our DFT code, 2 runs (5 atoms): 12 to 19 s each on 16 vCPUs (AMD EPYC).", "DD-RSH-CAM relaxation of the host's own cell in our DFT code (5 atoms): 32 s on 8 vCPUs (AMD EPYC).", "HSE06 relaxation, with a search for lower states, in our DFT code (51 atoms): 47 s on one H100.", "DD-RSH-CAM relaxation, with a search for lower states, in our DFT code (51 atoms): 65 s on one H100.", "HSE06 single point of a reference in our DFT code (2 atoms): 239 s on 8 vCPUs (AMD EPYC).", "r²SCAN+rVV10 single point, with a search for lower states, in our DFT code, 3 runs (50 to 51 atoms): 125 to 153 s each on 8 vCPUs (AMD EPYC, Intel Xeon).", "r²SCAN+rVV10 single point of a reference in our DFT code (2 atoms): 22 s on 8 vCPUs (AMD EPYC)."]}